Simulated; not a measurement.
{"formula": "CuFe2Cl8", "space_group": "C2/m", "property": "electric field gradients and quadrupole couplings", "method": {"name": "r²SCAN+U+rVV10 (U = 3 eV on Cu and 2.5 eV on Fe)", "program": "dft", "known_error": "In our tests on 74 crystals, none a known magnet or with a U, 83 quadrupole couplings lay typically 10% from the measured ones, but small ones can be far off, and in four salts with nearly degenerate d orbitals Fe's Mössbauer splittings were mostly 1.6 to 3 times too large."}, "notes": ["The gradients are for atoms at rest. Vzz is the tensor's principal value of largest size. A coupling is the size of eQVzz/h, for the isotope's tabulated quadrupole moment Q (Stone, IAEA, INDC(NDS)-0833, 2021). A site's number counts its element's sites in the structure's order.", "The gradients are those of the magnetic state, whose order, uneven filling of the orbitals or slight distortion can give a site a gradient or an asymmetry that the structure's symmetry forbids. Where it makes a site's atoms differ, the largest is given. An NQR line leaves out the hyperfine field of that order, which would split it.", "The remaining notes are on the crystal's structure and ground state.", "In our tests on five chlorides and bromides, the gap in r²SCAN with a U was up to 1.5 eV too narrow.", "r²SCAN+U+rVV10 can choose the wrong magnetic order, or give one to a crystal that really has none.", "Where Cu is beyond divalent, the gap and the moments can be false: r²SCAN with a U gave both to LaCuO₃, whose films are paramagnetic metals (Wang et al., arXiv:2504.07369, 2025)."], "caution": "The crystal's structure or ground state is in some doubt; see the notes after the results.", "structure": {"cell": {"a": 12.444, "b": 7.391, "c": 5.946, "beta": 96.35}, "sites": [["Cu", "2a", 0, 0, 0], ["Fe", "4i", 0.1709, 0, 0.6237], ["Cl", "4i", 0.1573, 0, 0.2404], ["Cl", "4i", 0.342, 0, 0.7225], ["Cl", "8j", 0.0861, 0.2316, 0.7642]], "relaxed_in": "r²SCAN+U+rVV10 (U = 3 eV on Cu and 2.5 eV on Fe)", "starting_structure": "a calculated one from the Alexandria database"}, "values": {"sites": {"Cu": {"Vzz_1e21_V_per_m2": 20.8, "asymmetry": 0.03, "Vzz_axis": "towards a neighbouring Cl", "isotope": "63Cu", "quadrupole_coupling_size_MHz": 110, "highest_NQR_line_MHz": 55.2}, "Fe": {"Vzz_1e21_V_per_m2": -5.03, "asymmetry": 0.18}, "Cl1": {"Vzz_1e21_V_per_m2": 15.3, "asymmetry": 0.62, "isotope": "35Cl", "quadrupole_coupling_size_MHz": 30.3, "highest_NQR_line_MHz": 16.1}, "Cl2": {"Vzz_1e21_V_per_m2": 9.87, "asymmetry": 0.02, "isotope": "35Cl", "quadrupole_coupling_size_MHz": 19.5, "highest_NQR_line_MHz": 9.75}, "Cl3": {"Vzz_1e21_V_per_m2": -9.68, "asymmetry": 0.55, "isotope": "35Cl", "quadrupole_coupling_size_MHz": 19.1, "highest_NQR_line_MHz": 10.0}}}, "ground_state": {"method": "r²SCAN+U+rVV10", "program": "dft", "energy_above_hull_meV_per_atom": 88, "magnetic_order": "antiferromagnetic"}, "notes_on_the_results": {"notes": ["By Löwdin's projections, Cu's d orbitals hold 9.40 electrons, and dxy + dx²−y² − (dxz + dyz)/2 − dz² is +0.56, with z along the axis of Vzz. These counts move charge from anions to cations, so they compare only between sites with like neighbours, and to about 0.03 electron. A positive imbalance makes Vzz more positive, but uneven p orbitals, which aren't counted, often outweigh it.", "The remaining notes are on the crystal's structure and ground state.", "The crystal's relaxation moved far from the starting structure.", "Started from a learned potential's guess instead, DFT relaxes the crystal into another form, with space group C2/m and 25.39 Å³ per atom, which is 18 meV per atom lower.", "Another structure of this formula, one from Alexandria in space group C2/m too but with its atoms arranged differently, lies 18 meV per atom below the crystal.", "The electrons with a U may settle in several states, and this is the lowest that a search found in this cell."]}, "run_times": {"this_property": ["r²SCAN+U+rVV10 single point with electric field gradients (22 atoms, 72 k-points, spin-polarised): 68 s on 16 vCPUs (Intel Xeon).", "r²SCAN+U+rVV10 single point (22 atoms, 72 k-points, spin-polarised): 55 s on 16 vCPUs (Intel Xeon).", "Together these used 33 vCPU-minutes."]}}